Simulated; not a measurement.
{"formula": "K2VAs2", "space_group": "Ibam", "property": "lattice thermal conductivity", "of": {"temperature_K": 600}, "method": {"name": "the phonons' Boltzmann equation with three-phonon, four-phonon and isotope scattering but none by spins, and wave-like tunnelling between branches, on forces from r²SCAN+rVV10", "program": "The DFT code, phono3py 4.13 and FourPhonon 1.3, with our own scripts for the force constants", "known_error": "In our test of r²SCAN near 300 K on 7 crystals with such strongly damped phonons, it was typically a factor of 1.4 from the measured value, and mostly too low. None of those was a metal or a magnet, or held hydrogen."}, "notes": ["The crystal is taken as perfectly ordered, and any mixing of its elements on one kind of site, as in a solid solution, would usually lower the conductivity, and greatly if their masses differ widely.", "The conductivity is a mean over directions, for the perfect lattice as it is at 0 K, whether or not that survives to this temperature.", "The force constants were fitted to the forces in 64 randomly displaced supercells, without the long-range forces of Born charges, for which the crystal's gap in r²SCAN+rVV10 is too narrow.", "The strongest bonds set the cubic forces' share, which says little of a loosely held atom.", "The carriers' medians are weighted by the heat that each mode carries, and that of the free path needn't be the product of the other two. These medians follow whichever modes still carry the heat, so more scattering can raise them.", "The carriers' speed along a direction is only its part that way, and the figures that name no direction are of the mean.", "Branches are counted from the lowest at each wavevector.", "The phonons' mesh has 990 wavevectors, and a listed mode's share of the heat is that of all its equivalent wavevectors together. The modes nearest Γ also stand for the longer waves that the mesh misses, so their shares, and those of the lowest frequencies, depend on the mesh. The four-phonon rates are sampled at random, so the lifetime and share of a mode that is scattered mostly that way can be far off.", "Tunnelling between branches is in the conductivity, and is left out of the shares of the heat and of the medians.", "The heat capacity and the diffusivity too are the vibrations' alone.", "Wavevectors q are in the reciprocal axes of the conventional cell. After ≡ comes the shortest equivalent one.", "The remaining notes are on the crystal's structure and ground state.", "r²SCAN+rVV10 can choose the wrong magnetic order, or give one to a crystal that really has none."], "caution": "Some of these results are doubtful; see the notes after them.", "structure": {"cell": {"a": 7.125, "b": 13.334, "c": 6.178}, "sites": [["K", "8j", 0.1563, 0.3484, 0], ["V", "4a", 0, 0, 0.25], ["As", "8j", 0.1835, 0.0981, 0]], "relaxed_in": "r²SCAN+rVV10", "starting_structure": "a guess, made by putting other elements into another crystal's structure, and relaxing or resizing it with learned potentials"}, "values": {"conductivity_W_per_m_K": 1.1, "conductivity_by_axis_W_per_m_K": {"a": 0.62, "b": 0.53, "c": 2.1}, "isotopically_pure_conductivity_W_per_m_K": 1.1, "conductivity_in_100_nm_grains_W_per_m_K": 0.96, "conductivity_by_axis_within_one_100_nm_grain_W_per_m_K": {"a": 0.52, "b": 0.46, "c": 1.9}, "frequency_below_which_heat_is_carried_in_100_nm_grains_cm-1": {"50%": 50, "90%": 274}, "percent_of_heat_by_the_lowest_three_branches_in_100_nm_grains": 59, "lattice_thermal_diffusivity_mm2_per_s": 0.78, "isochoric_heat_capacity_MJ_per_m3_K": 1.39, "heat_carriers": {"median_free_path_nm": 6.1, "median_speed_km_per_s": 2.1, "median_lifetime_ps": 2.6, "percent_of_heat_capacity_that_carries_half_the_heat": 2.3}, "heat_carriers_along_the_best_direction": {"median_speed_km_per_s": 2.4, "median_lifetime_ps": 2.3, "percent_of_heat_capacity_that_carries_half_the_heat": 2.1}, "heat_carriers_along_the_worst_direction": {"median_speed_km_per_s": 1.2, "median_lifetime_ps": 2.7, "percent_of_heat_capacity_that_carries_half_the_heat": 0.63}, "frequency_below_which_heat_is_carried_cm-1": {"50%": 43, "90%": 274}, "percent_of_heat_by_frequency_cm-1": {"0 to 50": 56, "50 to 100": 20, "100 to 150": 7, "150 to 200": 2, "200 to 250": 2, "250 to 300": 8, "300 to 350": 5}, "percent_of_heat_by_branch": {"1": 20, "2": 21, "3": 23, "4": 7, "5": 1, "6": 1, "7 to 30": 27}, "modes_that_carry_the_most_heat": [{"branch": 3, "at": "q = (0, 1/5, 1/11)", "equivalent_wavevectors": 4, "frequency_cm-1": 26, "speed_km_per_s": 4.5, "lifetime_ps": 13, "percent_of_heat": 2.6}, {"branch": 3, "at": "q = (1/9, 1/5, 1/11)", "equivalent_wavevectors": 8, "frequency_cm-1": 31, "speed_km_per_s": 3.9, "lifetime_ps": 7.4, "percent_of_heat": 2.0}, {"branch": 3, "at": "q = (0, 0, 1/11)", "equivalent_wavevectors": 2, "frequency_cm-1": 25, "speed_km_per_s": 4.9, "lifetime_ps": 13, "percent_of_heat": 1.7}, {"branch": 3, "at": "q = (1/9, 0, 1/11)", "equivalent_wavevectors": 4, "frequency_cm-1": 29, "speed_km_per_s": 4.3, "lifetime_ps": 8.8, "percent_of_heat": 1.6}, {"branch": 2, "at": "q = (0, 0, 1/11)", "equivalent_wavevectors": 2, "frequency_cm-1": 10, "speed_km_per_s": 2.1, "lifetime_ps": 53, "percent_of_heat": 1.3}, {"branch": 2, "at": "q = (1/9, 0, 0)", "equivalent_wavevectors": 2, "frequency_cm-1": 11, "speed_km_per_s": 2.0, "lifetime_ps": 51, "percent_of_heat": 1.3}, {"branch": 1, "at": "q = (1/9, 1/5, 0)", "equivalent_wavevectors": 4, "frequency_cm-1": 12, "speed_km_per_s": 1.9, "lifetime_ps": 33, "percent_of_heat": 1.1}, {"branch": 1, "at": "q = (0, 1/5, 1/11)", "equivalent_wavevectors": 4, "frequency_cm-1": 12, "speed_km_per_s": 1.9, "lifetime_ps": 31, "percent_of_heat": 1.1}], "heat_capacity_weighted_anharmonic_linewidth_percent_of_frequency": 5.0, "cubic_forces_at_classical_thermal_displacements_percent_of_harmonic": 29, "four_phonon_percent_of_heat_carrying_phonons_scattering": 19, "tunnelling_percent_of_conductivity": 14}, "ground_state": {"method": "r²SCAN+rVV10", "program": "dft", "energy_above_hull_meV_per_atom": 0, "magnetic_order": "antiferromagnetic"}, "notes_on_the_results": {"notes": ["The forces are those of the antiferromagnetic state that was calculated, at 0 K. Its spins then have less symmetry than the crystal, so the fit averages the force constants over their domains, and misses the harmonic forces by 1.3%. Heat that the spins carry is left out, and so is their scattering of phonons. That scattering would lower the lattice's part, above all where the spins are disordered. In our test at 300 K, MnF₂, MnO and MnTe, and NiO and Fe₂O₃ with a U, came out at 0.7 to 1.4 times their measured conductivities, but Cr₂O₃ at 3.4 times.", "The conductivity would be 24% higher without four-phonon scattering, and 2% lower in the relaxation-time approximation.", "Our own correction for the longest sound waves, which phono3py's mesh samples poorly, gives 7% of the conductivity.", "The grains' walls are taken to scatter every phonon. The conductivity in grains includes 0.15 W/(m K) of tunnelling, which was calculated again with the walls' scattering added to the modes' widths. The values by axis within one grain include tunnelling.", "Tunnelling isn't calculated again for the mean values without four-phonon scattering and with one isotope of each element, but is held at 0.15 W/(m K).", "By the fitted force constants, the lowest optical mode at Γ is 61 cm⁻¹, with 96% of its kinetic energy on As; and the lowest mode of the waves that double the cell, at the zone-boundary point q = (0, 0, 1) ≡ (0, 1, 0), is 18 cm⁻¹, with 71% of its kinetic energy on As and 29% on K. Under 40 cm⁻¹ the fit can be off by tens of cm⁻¹, and can hide a weak instability. A mode can be low because its atoms are heavy, so these shares needn't show which atom is held most loosely.", "At 600 K its phonons are strongly damped. Heat then also shifts their frequencies, which is left out, and can change the value by a third or more.", "A separate calculation of its harmonic spectrum, by frozen waves, found no imaginary mode at its own wavevectors.", "The remaining notes are on the crystal's structure and ground state.", "Calculated moments can open a gap as narrow as this crystal's in one that is really a metal, as r²SCAN's do in TaSe₂, though a real gap may also be wider."]}, "run_times": {"this_property": ["Drawing of randomly displaced supercells: 2 s on 4 vCPUs (AMD EPYC).", "r²SCAN+rVV10 single point, 68 runs (spin-polarised): from 67 s (60 atoms, 12 k-points) to 9.1 min (100 atoms, 18 k-points) on 16 vCPUs (Intel Xeon), summing to 4.1 h.", "phono3py and FourPhonon, phonon Boltzmann transport with three-phonon scattering and randomly sampled four-phonon processes, after a fit of force constants to given forces (10 atoms, 990 three-phonon q-points): 3.0 min on 16 vCPUs (AMD EPYC).", "Together these used 66 vCPU-hours."]}}